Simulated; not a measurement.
{"formula": "K5OBr2Cl", "space_group": "Immm", "property": "Bader charges", "method": {"name": "r²SCAN+rVV10, with Bader's analysis of the density", "program": "our DFT code", "known_error": "In our tests on over 100 crystals, our DFT code's and VASP's mean charges of an element differed by 0.01 e in the median, and by about 0.3 e at most, in perchlorates, where our DFT code's match a calculation with all the electrons."}, "notes": ["A Bader charge is not an oxidation state: in a salt it's usually smaller, and in an alloy it also counts how the atoms share the space.", "Our own script averages the atoms' charges, and gives any maximum of the density on a bond between two like atoms of a non-metal or metalloid to those atoms.", "The remaining notes are on the crystal's structure and ground state.", "The gap in r²SCAN+rVV10 is typically 20 to 30% too narrow, by our tests."], "structure": {"cell": {"a": 4.981, "b": 7.193, "c": 15.548}, "sites": [["K", "2a", 0, 0, 0], ["K", "8l", 0, 0.254, 0.3819], ["O", "2b", 0, 0.5, 0.5], ["Br", "4i", 0, 0, 0.2086], ["Cl", "2d", 0.5, 0, 0.5]], "relaxed_in": "r²SCAN+rVV10", "starting_structure": "a calculated one from the Alexandria database"}, "values": {"mean_charges_e": {"K": 0.81, "O": -1.51, "Br": -0.84, "Cl": -0.88}, "mean_basin_volumes_Å3": {"K": 22.2, "O": 19.2, "Br": 46.8, "Cl": 45.9}}, "ground_state": {"method": "r²SCAN+rVV10", "program": "our DFT code", "energy_above_hull_meV_per_atom": 44, "magnetic_order": "none"}, "notes_on_the_results": {"notes": ["The basins leave out 3% of the cell, where the density is under 0.001 electrons per bohr³."]}, "run_times": {"this_property": ["Our DFT code, r²SCAN+rVV10 single point with Bader charges (9 atoms, 144 k-points): 30 s on 4 vCPUs (Intel Xeon)."]}}